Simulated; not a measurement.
{"formula": "Rb3MnH5", "space_group": "I4/mcm", "property": "electric field gradients and quadrupole couplings", "method": {"name": "r²SCAN", "program": "dft", "known_error": "In our tests on 74 crystals, none a known magnet or with a U, 83 quadrupole couplings lay typically 10% from the measured ones, but small ones can be far off, and in four salts with nearly degenerate d orbitals Fe's Mössbauer splittings were mostly 1.6 to 3 times too large."}, "notes": ["The gradients are for atoms at rest. Vzz is the tensor's principal value of largest size. A coupling is the size of eQVzz/h, for the isotope's tabulated quadrupole moment Q (Stone, IAEA, INDC(NDS)-0833, 2021). A site's number counts its element's sites in the structure's order.", "The gradients are those of the magnetic state, whose order, uneven filling of the orbitals or slight distortion can give a site a gradient or an asymmetry that the structure's symmetry forbids. Where it makes a site's atoms differ, the largest is given. An NQR line leaves out the hyperfine field of that order, which would split it.", "Our tests had no ²H.", "The remaining notes are on the crystal's structure and ground state.", "r²SCAN can choose the wrong magnetic order, or give one to a crystal that really has none."], "caution": "The crystal's structure or ground state is in some doubt; see the notes after the results.", "values": {"sites": {"Rb1": {"Vzz_1e21_V_per_m2": -2.74, "asymmetry": 0.0, "isotope": "87Rb", "quadrupole_coupling_size_MHz": 8.84, "highest_NQR_line_MHz": 4.42}, "Rb2": {"Vzz_1e21_V_per_m2": -3.63, "asymmetry": 0.15, "isotope": "87Rb", "quadrupole_coupling_size_MHz": 11.7, "highest_NQR_line_MHz": 5.88}, "Mn": {"Vzz_1e21_V_per_m2": -1.7, "asymmetry": 0.0, "Vzz_axis": "along c", "isotope": "55Mn", "quadrupole_coupling_size_MHz": 13.6, "highest_NQR_line_MHz": 4.08}, "H1": {"Vzz_1e21_V_per_m2": -0.026, "asymmetry": 0.0, "isotope": "2H", "quadrupole_coupling_size_MHz": 0.0018, "highest_NQR_line_MHz": 0.0013}, "H2": {"Vzz_1e21_V_per_m2": 0.63, "asymmetry": 0.01, "isotope": "2H", "quadrupole_coupling_size_MHz": 0.043, "highest_NQR_line_MHz": 0.033}}}, "structure": {"cell": {"a": 7.91, "c": 12.045}, "sites": [["Rb", "4a", 0, 0, 0.25], ["Rb", "8h", 0.1814, 0.6814, 0], ["Mn", "4b", 0, 0.5, 0.25], ["H", "4c", 0, 0, 0], ["H", "16l", 0.125, 0.625, 0.3393]], "relaxed_in": "r²SCAN", "starting_structure": "a calculated one from the Materials Project"}, "ground_state": {"method": "r²SCAN", "program": "dft", "energy_above_hull_meV_per_atom": 0, "magnetic_order": "antiferromagnetic"}, "notes_on_the_results": {"notes": ["By Löwdin's projections, Mn's d orbitals hold 5.31 electrons, and dxy + dx²−y² − (dxz + dyz)/2 − dz² is −0.02, with z along the axis of Vzz. These counts move charge from anions to cations, so they compare only between sites with like neighbours, and to about 0.03 electron. A positive imbalance makes Vzz more positive, but uneven p orbitals, which aren't counted, often outweigh it.", "The remaining notes are on the crystal's structure and ground state.", "Without a U, the gap in r²SCAN of a compound with moments on an open d shell can be several times too narrow."]}, "run_times": {"this_property": ["r²SCAN single point with electric field gradients (18 atoms, 5×5×5 k-mesh, spin-polarised): 15 s on 16 vCPUs (AMD EPYC).", "r²SCAN single point (18 atoms, 5×5×5 k-mesh, spin-polarised): 19 s on 16 vCPUs (AMD EPYC).", "Together these used 9.1 vCPU-minutes."]}}